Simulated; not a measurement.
{"formula": "K3Sc2CrSe6", "space_group": "C2/m", "property": "relaxed structure and formation energy", "method": {"name": "r²SCAN+rVV10", "program": "dft"}, "notes": ["A learned potential took the relaxation's first steps, and DFT finished it. No distortion of lower symmetry was looked for, except any that an order of spins or orbitals brings, so the crystal may be unstable against one.", "The hull is built from a list of measured and predicted phases of these elements, in the same method. Most of those were relaxed by a learned potential and then loosely by DFT, which in a few left the potential's cell as it was.", "In our tests the cohesive energies of 22 transition metals missed by 0.4 eV per atom on average, and a compound carries its elements' errors in proportion.", "A label such as K1 counts that element's sites, in the structure's order.", "Our list of phases has no other structure of this formula, so none was compared.", "Without a U, the gap in r²SCAN+rVV10 of a compound with moments on an open d shell can be several times too narrow.", "r²SCAN+rVV10 can choose the wrong magnetic order, or give one to a crystal that really has none."], "caution": "Some of these results are doubtful; see the notes after them.", "structure": {"cell": {"a": 6.781, "b": 11.748, "c": 7.822, "beta": 106.84}, "sites": [["K", "2a", 0, 0, 0], ["K", "4g", 0, 0.3294, 0], ["Sc", "4h", 0, 0.1662, 0.5], ["Cr", "2d", 0, 0.5, 0.5], ["Se", "4i", 0.2444, 0, 0.6939], ["Se", "8j", 0.2244, 0.3398, 0.6924]], "relaxed_in": "r²SCAN+rVV10", "before_relaxation": {"source": "a calculated one from the Alexandria database", "space_group": "C2/m", "cell": {"a": 6.841, "b": 11.854, "c": 7.932, "beta": 106.76}, "sites": [["K", "2a", 0, 0, 0], ["K", "4g", 0, 0.3302, 0], ["Sc", "4h", 0, 0.1663, 0.5], ["Cr", "2d", 0, 0.5, 0.5], ["Se", "4i", 0.2442, 0, 0.6913], ["Se", "8j", 0.2233, 0.3401, 0.6902]]}}, "values": {"formation_energy_eV_per_atom": -1.62, "energy_above_hull_meV_per_atom": 19, "cohesive_energy_eV_per_atom": 4.22, "band_gap_eV": 1.49, "gap_is_direct": false, "least_direct_gap_eV": 1.6, "density_g_per_cm3": 4.08, "volume_Å3_per_atom": 24.85, "magnetic_order": "ferromagnetic", "kind_of_order_is_decided_in_this_method": false, "net_moment_μB_per_formula_unit": 3.0, "dimensions_of_bonding": 3, "is_polar": false, "nearest_neighbours_Å": {"Cr–Se": 2.61, "Sc–Se": 2.72, "K–Se": 3.2}, "neighbours": {"K1": "6 Se (4 at 3.20 and 2 at 3.28 Å)", "K2": "6 Se (2 at 3.20, 2 at 3.22 and 2 at 3.26 Å)", "Sc": "6 Se at 2.72 Å [ScSe₆ octahedron, angles 83 to 94°]", "Cr": "6 Se at 2.61 Å [CrSe₆ octahedron]", "Se1": "1 Cr at 2.61 Å, 2 Sc at 2.72 Å and 3 K (2 at 3.22 and 1 at 3.28 Å)", "Se2": "1 Cr at 2.61 Å, 2 Sc at 2.72 Å and 3 K (2 at 3.20 and 1 at 3.26 Å)"}, "shortest_distances_of_other_pairs_Å": {"K–K": 3.87, "Sc–Sc": 3.91, "Sc–Cr": 3.91}, "lowest_mixture_of_other_formulas": [{"formula": "KScSe2", "space_group": "R-3m", "share_of_atoms": 0.667, "formation_energy_eV_per_atom": -1.891, "structure_is_by_analogy": true}, {"formula": "KCrSe2", "space_group": "R-3m", "share_of_atoms": 0.333, "formation_energy_eV_per_atom": -1.133, "structure_is_by_analogy": true}], "energy_above_that_mixture_meV_per_atom": 19}, "notes_on_the_results": {"notes": ["Another state ties with parallel spins, which are shown by convention.", "Through its 6 Se, Sc shares edges with 3 Sc and 3 Cr. Through its 6 Se, Cr shares edges with 6 Sc. That count leaves out K.", "The formation energy is relative to bcc K, hcp Sc (ferromagnetic in r²SCAN+rVV10, unlike the real metal; the moments lower that metal by about 40 meV per Sc atom), antiferromagnetic bcc Cr and trigonal Se.", "The magnetic order is undecided, since the lowest states are too close to rank with confidence.", "The band gap is indirect, from Γ to a point near k = (0.46, 0, −0.47). Both edges of the gap belong to the majority spin. The least direct gap within one spin lies at Γ. Here k is in the reciprocal axes of the conventional cell."], "on_the_method": {"known_error": "On compounds with a large volume per atom in our tests, it missed measured formation enthalpies by 0.06 eV per atom and volumes by 1.7% on average. Its competing phases and elements may have used any of our builds. Put on one zero, their energies agreed within 0.13 meV per atom in nine of ten, but about one magnetic run in fifty ended in another state."}}, "run_times": {"relaxation_and_ground_state": ["The learned potential PET-OMat, first guess at the structure, which DFT may not use (12 atoms): 10 s on 4 vCPUs (AMD EPYC).", "r²SCAN+rVV10 single point, 7 runs (12 atoms): from 11 s (40 k-points, light settings) to 20 s (40 k-points, spin-polarised) on 4 vCPUs, summing to 1.8 min.", "r²SCAN+rVV10 single point, 9 runs (spin-polarised): from 10 s (24 atoms, 18 k-points, light settings) to 27 s (24 atoms, 80 k-points) on 16 vCPUs, summing to 2.8 min.", "r²SCAN+rVV10 relaxation (12 atoms, 40 k-points, spin-polarised, 5 steps): 9 s on 16 vCPUs (AMD EPYC).", "r²SCAN+rVV10 single point with band energies, 4 runs (12 atoms, 160 k-points, spin-polarised): from 26 s (bands at 37 k-points) to 45 s (bands at 77 k-points) on 16 vCPUs (Intel Xeon), summing to 2.2 min.", "Together these used 91 vCPU-minutes."]}}